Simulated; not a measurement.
{"formula": "Cs3MnO3", "space_group": "P-1", "property": "magnetocrystalline anisotropy and orbital moments", "method": {"name": "r²SCAN with spin–orbit coupling, in the projected form, by second variation", "program": "dft", "known_error": "Our tests hardly cover such a crystal, and so don't give its error. r²SCAN has no unique form for spins that can tilt. On 60 random magnets with small cells, in the DFT code but with older PAW data and coarser k-meshes, the spin–orbit part in its multicollinear form, which we trust less, differed from the projected form's by a median of 21%, and had the other sign for 6. In the projected form, second variation came within 10% of self-consistent runs for 56 of the 58 of those that had both."}, "notes": ["None of the insulators with first-row d³ or high-spin d⁵ ions that we set against measurement had a measured anisotropy over 0.3 meV per magnetic atom. Where the calculated one was larger, PBE and r²SCAN have differed by as much as a factor of two or three.", "The anisotropy is for 0 K, and includes the dipolar energy. We haven't tested the orbital moments against measurements.", "An element's sites are numbered as they come in the structure.", "The remaining notes are on the crystal's structure and ground state.", "In our tests on oxides, the gap in r²SCAN with a U missed measured ones by 0.5 eV on average, and was about as often too wide as too narrow.", "r²SCAN+U can choose the wrong magnetic order, or give one to a crystal that really has none."], "caution": "Some of these results are doubtful; see the notes after them.", "values": {"anisotropy_constant_MJ_per_m3": 0.64, "anisotropy_energy_meV_per_magnetic_atom": 0.67, "easy_axis": "[−0.45 0.80 1]", "hard_axis": "[−0.11 −0.96 1]", "direction_is_clear_of_the_known_error": null, "orbital_moments_μB": {"spins along [−0.45 0.80 1]": {"Mn": -0.022, "O2": 0.003, "O3": 0.003}, "spins along [1 0.19 −0.23]": {"Mn": -0.002, "O2": 0.0, "O3": 0.001}}}, "structure": {"cell": {"a": 6.985, "b": 7.404, "c": 7.367, "alpha": 78.3, "beta": 63.3, "gamma": 89.5}, "sites": [["Cs", "2i", 0.0098, 0.1581, 0.1455], ["Cs", "2i", 0.432, 0.9542, 0.2912], ["Cs", "2i", 0.4607, 0.5345, 0.7484], ["Mn", "2i", 0.006, 0.6476, 0.3392], ["O", "2i", 0.141, 0.5998, 0.5243], ["O", "2i", 0.2219, 0.2292, 0.6764], ["O", "2i", 0.2382, 0.7759, 0.0948]], "relaxed_in": "r²SCAN+U (U = 1.7 eV on Mn)", "starting_structure": "a calculated one from the Open Quantum Materials Database"}, "ground_state": {"method": "r²SCAN+U", "program": "dft", "energy_above_hull_meV_per_atom": 0, "magnetic_order": "antiferromagnetic"}, "notes_on_the_results": {"notes": ["In the calculated order, spins are opposed in all of the Mn–Mn pairs at 2.85 Å. The real crystal's pattern can be another.", "These values may be far off, even in sign, since it is an insulator whose Mn has 4 of one spin's d orbitals, and none of the other's, over 80% full.", "Spin–orbit coupling is added to the collinear state by second variation. In r²SCAN the spin moments within atomic spheres are Mn ±3.03, O2 ±0.05, O3 ±0.06 μB. This calculation leaves out the U, so its moments and gap differ from the ground state's. Without spin–orbit coupling, and on a rough k-mesh, the gap is about 1.9 eV.", "The easiest direction comes out as [−0.45 0.80 1]. Spins along [1 0.19 −0.23] cost 0.67 meV per magnetic atom more, and along [−0.11 −0.96 1], the hardest, 0.71. The barrier between the first two is K = 0.64 MJ/m³.", "In meV per magnetic atom, the energy along [1 0.19 −0.23] less that along [−0.45 0.80 1] is made of +0.67 from spin–orbit coupling in second variation and −0.01 from the dipolar fields between the atoms (without a sample's shape). Half the change in each element's spin–orbit energy is Cs +0.00, Mn +0.67, O +0.00. That splits what two elements cause together equally between them, and would add up to the first part if second order were exact.", "Orbital moments are means over a site's atoms, projected on orthogonalised (Löwdin) atomic orbitals, in second variation, and positive where parallel to the atom's spin.", "The dipolar part is summed over the spin density of the run without spin–orbit coupling. It leaves out each atom's field on itself, taking an atom to be all the points that lie nearest to it. With touching spheres as the atoms, it would be +0.03 meV per magnetic atom, in place of −0.01.", "In its projected form, r²SCAN sees the spin density only along the direction that is being tested, so a tilt of the spins away from that direction has no exchange field.", "The finest k-mesh has 288 points, with a smearing of 0.05 eV. The directions are compared by their free energies at that smearing. The PAW data and the cutoff, of 594 eV, are the defaults of the DFT code."]}, "run_times": {"this_property": ["r²SCAN single point (14 atoms, 36 k-points, spin-polarised): 65 s on 4 vCPUs (Intel Xeon).", "NumPy and SciPy, dipolar sum over the spin density: 21 s on 4 vCPUs (Intel Xeon).", "r²SCAN single point with force-theorem magnetic anisotropy, continued from the converged state (14 atoms, 36 k-points, 288-point k-mesh for the non-self-consistent bands, spin-polarised): 11 min on 4 vCPUs (Intel Xeon).", "Together these used 48 vCPU-minutes."]}}